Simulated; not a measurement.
{"formula": "Mg6CrVO8", "space_group": "P4/mmm", "property": "Bader charges", "method": {"name": "r²SCAN+U (U = 1 eV on Cr and 1 eV on V), with Bader's analysis of the density", "program": "our DFT code", "known_error": "In our tests on over 100 crystals, our DFT code's and VASP's mean charges of an element differed by 0.01 e in the median, and by about 0.3 e at most, in perchlorates, where our DFT code's match a calculation with all the electrons."}, "notes": ["Sites are numbered by element in the order of the structure's list, and are given only where an element's atoms differ by 0.05 e or more.", "A Bader charge is not an oxidation state: in a salt it's usually smaller, and in an alloy it also counts how the atoms share the space.", "Our own script averages the atoms' charges, and gives any maximum of the density on a bond between two like atoms of a non-metal or metalloid to those atoms.", "Electrons between the atoms, as in an electride, count as an atom's unless the density has a maximum there.", "The remaining notes are on the crystal's structure and ground state.", "r²SCAN+U can choose the wrong magnetic order, or give one to a crystal that really has none."], "caution": "The crystal's structure or ground state is in some doubt; see the notes after the results.", "structure": {"cell": {"a": 4.254, "c": 8.456}, "sites": [["Mg", "1a", 0, 0, 0], ["Mg", "1c", 0.5, 0.5, 0], ["Mg", "4i", 0, 0.5, 0.2488], ["Cr", "1b", 0, 0, 0.5], ["V", "1d", 0.5, 0.5, 0.5], ["O", "2e", 0, 0.5, 0.5], ["O", "2f", 0, 0.5, 0], ["O", "2g", 0, 0, 0.2459], ["O", "2h", 0.5, 0.5, 0.2454]], "relaxed_in": "r²SCAN+U (U = 1 eV on Cr and 1 eV on V)", "starting_structure": "a calculated one from the Materials Project"}, "values": {"mean_charges_e": {"Mg": 1.75, "Cr": 1.4, "V": 1.47, "O": -1.67}, "charges_of_unlike_sites_e": {"O1": -1.55, "O2": -1.74, "O3": -1.69, "O4": -1.69}, "mean_basin_volumes_Å3": {"Mg": 4.5, "Cr": 9.1, "V": 9.3, "O": 13.5}}, "ground_state": {"method": "r²SCAN+U", "program": "our DFT code", "energy_above_hull_meV_per_atom": 79, "magnetic_order": "ferrimagnetic", "kind_of_order_is_decided_in_this_method": false}, "notes_on_the_results": {"notes": ["The remaining notes are on the crystal's structure and ground state.", "The lowest calculated mixture of competing phases rests on the fitted energy of Cr, with which that metal's compounds are usually off by 0.1 eV for each of its atoms, and seldom by over 0.3. Alloys and other metal-rich compounds of Cr are left out in r²SCAN+U, and one of them might lower the mixture.", "The magnetic order is undecided, since the lowest states are too close to rank with confidence.", "The Cr ions lie on a symmetry axis and, by a rough count from the net moment, may have their d level partly filled, and no run started from a Jahn–Teller distortion that alternates from ion to ion. So r²SCAN+U could have missed a gap that needs such a distortion, or an order of the orbitals or charges.", "The crystal comes out as a metal with its U, which suits insulators: a U favours moments, and an order of charges or orbitals that would open a gap can be missed."]}, "run_times": {"this_property": ["Our DFT code, r²SCAN+U single point with Bader charges (16 atoms, 1,352 k-points, spin-polarised): 36 s on 16 vCPUs (AMD EPYC)."]}}